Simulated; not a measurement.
{"formula": "WMo2O6", "space_group": "P4_2/mnm", "property": "electric field gradients and quadrupole couplings", "method": {"name": "r²SCAN+U (U = 3 eV on W and 2.7 eV on Mo)", "program": "dft", "known_error": "In our tests on 74 crystals, none a known magnet or with a U, 83 quadrupole couplings lay typically 10% from the measured ones, but small ones can be far off, and in four salts with nearly degenerate d orbitals Fe's Mössbauer splittings were mostly 1.6 to 3 times too large."}, "notes": ["The gradients are for atoms at rest. Vzz is the tensor's principal value of largest size. A coupling is the size of eQVzz/h, for the isotope's tabulated quadrupole moment Q (Stone, IAEA, INDC(NDS)-0833, 2021). A site's number counts its element's sites in the structure's order.", "Spin–orbit coupling is left out, which can move the gradients at and beside W. In our tests it moved some heavy elements' by next to nothing, and Bi's in Bi₂Se₃ by over half.", "We haven't compared a gradient at W with measurement, so the known error doesn't cover it.", "The gradients are those of the magnetic state, whose order, uneven filling of the orbitals or slight distortion can give a site a gradient or an asymmetry that the structure's symmetry forbids. Where it makes a site's atoms differ, the largest is given. An NQR line leaves out the hyperfine field of that order, which would split it.", "The remaining notes are on the crystal's structure and ground state.", "The gap in r²SCAN+U may be too narrow, but a U on Mo or W can also open a gap in a crystal that is really a metal.", "r²SCAN+U can choose the wrong magnetic order, or give one to a crystal that really has none."], "caution": "The crystal's structure or ground state is in some doubt; see the notes after the results.", "structure": {"cell": {"a": 4.776, "c": 9.368}, "sites": [["W", "2a", 0, 0, 0], ["Mo", "4e", 0, 0, 0.3359], ["O", "4f", 0.2873, 0.2873, 0], ["O", "8j", 0.3106, 0.3106, 0.3477]], "relaxed_in": "r²SCAN+U (U = 3 eV on W and 2.7 eV on Mo)", "starting_structure": "a calculated one from the Alexandria database"}, "values": {"sites": {"W": {"Vzz_1e21_V_per_m2": 8.45, "asymmetry": 0.56}, "Mo": {"Vzz_1e21_V_per_m2": -2.17, "asymmetry": 0.74, "isotope": "95Mo", "quadrupole_coupling_size_MHz": 1.16, "highest_NQR_line_MHz": 0.319}, "O1": {"Vzz_1e21_V_per_m2": -5.02, "asymmetry": 0.64, "Vzz_axis": "at right angles to c", "isotope": "17O", "quadrupole_coupling_size_MHz": 3.11, "highest_NQR_line_MHz": 0.873}, "O2": {"Vzz_1e21_V_per_m2": -4.04, "asymmetry": 0.51, "Vzz_axis": "at right angles to c", "isotope": "17O", "quadrupole_coupling_size_MHz": 2.5, "highest_NQR_line_MHz": 0.718}}}, "ground_state": {"method": "r²SCAN+U", "program": "dft", "energy_above_hull_meV_per_atom": 0, "magnetic_order": "antiferromagnetic"}, "notes_on_the_results": {"notes": ["By Löwdin's projections, O1's p orbital along the axis of Vzz holds 1.74 electrons, and the two across it 1.63 each on average; O2's p orbital along the axis of Vzz holds 1.72 electrons, and the two across it 1.63 each on average. These counts move charge from anions to cations, so they compare only between sites with like neighbours, and to about 0.03 electron. In our tests an imbalance of under 0.2 electron followed the gradient poorly.", "The remaining notes are on the crystal's structure and ground state.", "A U works against bonds between atoms of Mo or W, and favours moments in their place: in our tests with r²SCAN, it removed the pairs of MoO₂'s measured structure, and took the real La₂Mo₂O₇ from 9 to 67 meV per atom above the hull. Here such atoms have moments and lie near enough to bond, so those moments, the structure and any gap may be false, and the crystal may seem more stable than it is."]}, "run_times": {"this_property": ["r²SCAN+U single point with electric field gradients (18 atoms, 192 k-points, spin-polarised): 27 s on 4 vCPUs (AMD EPYC).", "r²SCAN+U single point (18 atoms, 192 k-points, spin-polarised): 37 s on 4 vCPUs (AMD EPYC).", "Together these used 4.3 vCPU-minutes."]}}